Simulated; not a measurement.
{"formula": "SrMgPd2Al", "space_group": "I-4m2", "property": "Bader charges", "method": {"name": "r²SCAN, with Bader's analysis of the density", "program": "our DFT code", "known_error": "In our tests on over 100 crystals, our DFT code's and VASP's mean charges of an element differed by 0.01 e in the median, and by about 0.3 e at most, in perchlorates, where our DFT code's match a calculation with all the electrons."}, "notes": ["A Bader charge is not an oxidation state: in a salt it's usually smaller, and in an alloy it also counts how the atoms share the space.", "Our own script averages the atoms' charges, and gives any maximum of the density on a bond between two like atoms of a non-metal or metalloid to those atoms.", "Electrons between the atoms, as in an electride, count as an atom's unless the density has a maximum there."], "values": {"mean_charges_e": {"Sr": 1.38, "Mg": 1.51, "Pd": -2.04, "Al": 1.19}, "mean_basin_volumes_Å3": {"Sr": 19.2, "Mg": 6.6, "Pd": 33.1, "Al": 12.9}}, "structure": {"cell": {"a": 4.283, "c": 11.442}, "sites": [["Sr", "2a", 0, 0, 0], ["Mg", "2c", 0, 0.5, 0.25], ["Pd", "4e", 0, 0, 0.3791], ["Al", "2d", 0, 0.5, 0.75]], "relaxed_in": "r²SCAN", "starting_structure": "a calculated one from the Alexandria database"}, "ground_state": {"method": "r²SCAN", "program": "our DFT code", "energy_above_hull_meV_per_atom": 45, "magnetic_order": "none"}, "run_times": {"this_property": ["Our DFT code, r²SCAN single point with Bader charges (5 atoms, 864 k-points): 13 s on 4 vCPUs (AMD EPYC)."]}}